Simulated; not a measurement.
{"formula": "Li2CaPaSe4", "space_group": "I-4m2", "property": "electric field gradients and quadrupole couplings", "method": {"name": "r²SCAN", "program": "dft", "known_error": "In our tests on 74 crystals, none a known magnet or with a U, 83 quadrupole couplings lay typically 10% from the measured ones, but small ones can be far off, and in four salts with nearly degenerate d orbitals Fe's Mössbauer splittings were mostly 1.6 to 3 times too large."}, "notes": ["The gradients are for atoms at rest. Vzz is the tensor's principal value of largest size. A coupling is the size of eQVzz/h, for the isotope's tabulated quadrupole moment Q (Stone, IAEA, INDC(NDS)-0833, 2021). A site's number counts its element's sites in the structure's order.", "Spin–orbit coupling is left out, which can move the gradients at and beside Pa. In our tests it moved some heavy elements' by next to nothing, and Bi's in Bi₂Se₃ by over half.", "The gradients are those of the magnetic state, whose order, uneven filling of the orbitals or slight distortion can give a site a gradient or an asymmetry that the structure's symmetry forbids. Where it makes a site's atoms differ, the largest is given. An NQR line leaves out the hyperfine field of that order, which would split it.", "The remaining notes are on the crystal's structure and ground state.", "Few compounds of Pa have been made, so a missing competing phase is likelier than usual.", "A partly filled 5f shell has several states in r²SCAN, and a calculation can end in one that is up to 0.1 eV per atom above the lowest, with another gap and another ranking of the magnetic orders.", "r²SCAN puts the filled 5f levels of protactinium too high and the empty ones too low, so the real gap may be much wider than r²SCAN's.", "With spin–orbit coupling a gap in r²SCAN is usually too narrow, so it needn't be nearer the real one than the gap without.", "r²SCAN can choose the wrong magnetic order, or give one to a crystal that really has none."], "caution": "Some of these results are doubtful; see the notes after them.", "structure": {"cell": {"a": 5.776, "c": 11.678}, "sites": [["Li", "2a", 0, 0, 0], ["Li", "2c", 0, 0.5, 0.25], ["Ca", "2b", 0, 0, 0.5], ["Pa", "2d", 0, 0.5, 0.75], ["Se", "4e", 0, 0, 0.2475], ["Se", "4f", 0, 0.5, 0.5092]], "relaxed_in": "r²SCAN", "starting_structure": "a calculated one from the Alexandria database"}, "values": {"sites": {"Li1": {"Vzz_1e21_V_per_m2": 0.035, "asymmetry": 0.0, "Vzz_axis": "along c (towards a neighbouring Se)", "isotope": "7Li", "quadrupole_coupling_size_MHz": 0.034, "highest_NQR_line_MHz": 0.017}, "Li2": {"Vzz_1e21_V_per_m2": 0.02, "asymmetry": 0.01, "Vzz_axis": "along c (towards a neighbouring Se)", "isotope": "7Li", "quadrupole_coupling_size_MHz": 0.02, "highest_NQR_line_MHz": 0.01}, "Ca": {"Vzz_1e21_V_per_m2": 0.64, "asymmetry": 0.0, "isotope": "43Ca", "quadrupole_coupling_size_MHz": 0.633, "highest_NQR_line_MHz": 0.136}, "Pa": {"Vzz_1e21_V_per_m2": null}, "Se1": {"Vzz_1e21_V_per_m2": 2.4, "asymmetry": 0.77}, "Se2": {"Vzz_1e21_V_per_m2": -1.65, "asymmetry": 0.97}}}, "ground_state": {"method": "r²SCAN", "program": "dft", "energy_above_hull_meV_per_atom": 21, "magnetic_order": "antiferromagnetic"}, "notes_on_the_results": {"notes": ["In 10²¹ V/m², Vzz comes out as −21.8 (asymmetry 0.00) at Pa. That isn't given as a value, since the f shell may be partly filled, and this calculation can't be relied on for which of its orbitals are filled.", "Where the asymmetry is near 1, Vzz's sign and axis say little.", "The remaining notes are on the crystal's structure and ground state.", "The ground state's moments on protactinium are the spins alone, without the orbital moments that spin–orbit coupling brings. The real moments on protactinium, and their order, may be quite different, or they may vanish.", "The ground state's band edges weren't searched for again with spin–orbit coupling, so its gap with that may be too wide."]}, "run_times": {"this_property": ["r²SCAN single point with electric field gradients (32 atoms, 60 k-points, spin-polarised): 21 min on 16 vCPUs (Intel Xeon)."]}}